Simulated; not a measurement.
{"formula": "Ag2MgGeO4", "space_group": "I-4", "property": "point defect", "of": {"defect": "Ag on Mg's site"}, "method": {"name": "DD-RSH-CAM supercell at one k-point, with the atoms held where r²SCAN left them after a search in PBEsol, and corrected for its size", "program": "VASP 6.6.1, with our DFT code for the band gap and the permittivities, and pydefect 0.10.1 for the correction", "known_error": "This sort of defect wasn't checked systematically, but donors' levels deeper than 0.1 eV were 0.4 eV from measured ones on average, and anion vacancies' 0.2 eV."}, "notes": ["Charges from +1 to −3 were calculated, in a supercell of 64 atoms whose images lie 10.1 Å apart. There, at one mean-value k-point, away from Γ, VASP relaxed 17 defect structures with PBEsol, and then, with r²SCAN, the best at each charge that the defect held. A relaxation stops, often at its first step in the second functional, once it is predicted to gain under 4 meV more in the first or 8 meV in the second, and that gain is counted. One that runs out of steps may have up to 50 meV left. The size correction (after Kumagai and Oba) uses a static permittivity of 8.4 to 12.4 by axis.", "VASP then ran DD-RSH-CAM on four of the defect's structures and on the perfect cell, with the atoms held. Those are the states that were stable in r²SCAN or might become so, with any other spin that lay lowest in PBEsol but that neither of the two could hold, and the hybrid hasn't tested any other charge. The valence-band top is the perfect cell's highest level, moved by r²SCAN's step from its k-point to the true top, and the gap of 3.4 eV is DD-RSH-CAM's by our DFT code. DD-RSH-CAM's share of exact exchange falls from 100% at short range to 24% at long range, which is the inverse of the crystal's electronic permittivity, and is half way between at 0.3 Å.", "Where Ag has a partly filled d or f shell, its levels are less sure, since its structures and spins come from semilocal functionals, and a hybrid too can misplace such a shell.", "Each charge's spin was chosen at a k-point that splits degenerate levels, and in PBEsol unless another came close there, so a higher one may be the true one. Only the nearest neighbours are listed, so longer bonds may be left out.", "In our tests on nine oxides of Zn, Cd or main-group metals, DD-RSH-CAM's gap was always wider than the measured one, by 0.7 eV on average. So this gap may be too wide, and levels may lie nearer one edge or both than is given.", "The remaining notes are on the crystal's structure and ground state.", "r²SCAN puts Cu's and Ag's filled d levels too high, so such a compound's gap is typically 0.8 to 1.5 eV too narrow, and can close."], "caution": "Some of these results are doubtful; see the notes after them.", "values": {"host_band_gap_eV": 3.41, "stable_charges": [0, -1], "further_charges_may_be_stable": true, "transition_levels": [{"charges": "0/-1", "above_valence_band_eV": 2.06, "below_conduction_band_eV": 1.34}]}, "structure": {"cell": {"a": 5.054, "c": 8.599}, "sites": [["Ag", "2a", 0, 0, 0], ["Ag", "2c", 0, 0.5, 0.25], ["Mg", "2b", 0, 0, 0.5], ["Ge", "2d", 0, 0.5, 0.75], ["O", "8g", 0.1624, 0.2665, 0.6324]], "relaxed_in": "r²SCAN", "starting_structure": "a calculated one from the Alexandria database"}, "ground_state": {"method": "r²SCAN", "program": "our DFT code", "energy_above_hull_meV_per_atom": 42, "magnetic_order": "none"}, "notes_on_the_results": {"notes": ["A charge of +1 isn't counted, since its last carriers may belong to the host, and stay near the defect only in so small a cell. But it may be a real state of the defect.", "As the Fermi level rises through the gap, the defect's charge seems to go from +1 to 0, then −1. (+1/0) isn't settled, and came out 0.42 eV above the valence-band top and 2.99 eV below the conduction-band bottom. (0/−1) lies 2.06 eV above the valence-band top and 1.34 eV below the conduction-band bottom.", "Counting from the valence-band top, the study from r²SCAN's energies, in HSE06's gap of 2.0 eV, has (0/−1) at 1.48 eV. That puts (0/−1) 0.50 eV below HSE06's conduction-band bottom.", "At a charge of −1, it has 4 O at 2.12 to 2.48 Å, where Mg had 4 O at 1.95 Å, and lies 0.8 Å off the site. At a charge of 0, with one unpaired electron and 43% of the atoms' spin on one Ag, it has 4 O at 2.08 to 2.41 Å, where Mg had 4 O at 1.95 Å, and lies 0.7 Å off the site. At a charge of +1, with two unpaired electrons and 59% of the atoms' spin on two O and two Ag, it has 4 O at 2.07 to 2.38 Å, where Mg had 4 O at 1.95 Å, and lies 0.6 Å off the site.", "At a charge of +1, DD-RSH-CAM leaves a force of 1.9 eV/Å, net of any in the perfect cell, on an atom, so that state might gain up to some tenths of an eV by relaxing."]}, "run_times": {"this_property": ["Our DFT code, r²SCAN DFPT permittivity and Born charges with their ground state (8 atoms, 6×6×6 k-mesh, further k-points of its own for the field's response): 2.4 min on 4 vCPUs (Intel Xeon 6975P-C).", "Our DFT code, RPA@r²SCAN dielectric matrix at one q-point with its ground state (8 atoms, 9 k-points, 986 empty bands, 150 eV screening cutoff): 15 s on 16 vCPUs (AMD EPYC).", "Our DFT code, DD-RSH-CAM single point (8 atoms, 128 k-points): 31 s on 16 vCPUs (Intel Xeon).", "Our DFT code, DD-RSH-CAM's screened stand-in single point with band energies (8 atoms, 128 k-points, bands at 1 k-point): 42 s on 16 vCPUs (AMD EPYC).", "Our DFT code, r²SCAN single point (8 atoms, 75 k-points): 3 s on 4 vCPUs (AMD EPYC 9R05).", "Our DFT code, HSE06 single point with band energies (8 atoms, 128 k-points, bands at 1 k-point): 35 s on 16 vCPUs (Intel Xeon).", "Our DFT code, r²SCAN single point with band energies (8 atoms, 6×6×6 k-mesh, bands at 4 k-points): 6 s on 4 vCPUs (Intel Xeon 6975P-C).", "Our DFT code, r²SCAN DFPT Γ-point phonons, permittivity and Born charges with their ground state (8 atoms, 6×6×6 k-mesh, further k-points of its own for the field's response): 1.9 min on 4 vCPUs (AMD EPYC 9R45).", "pydefect, finite-size charge corrections, 29 runs: 2 to 4 s each on 4 vCPUs, summing to 69 s.", "Its runs, timed or not, include those on the perfect crystal, and the semilocal search for the defect's structures."]}}